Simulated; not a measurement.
{"formula": "Au3NbTe2Se2", "space_group": "Cmm2", "property": "Seebeck coefficient against doping and temperature", "of": {"carriers": "electrons"}, "method": {"name": "Boltzmann equation at a constant relaxation time, on HSE06's bands with spin–orbit coupling, as our own script fitted them to its levels and r²SCAN's", "program": "The DFT code and BoltzTraP2 26.3.1", "known_error": "In our only tests with gaps over 1 eV in r²SCAN, on three oxides and TiCoSb, whose gaps reach 2.2 eV, it fell short of all 14 measured coefficients, typically by a third."}, "notes": ["BoltzTraP2 interpolated the bands from 160 k-points that symmetry leaves distinct, and misses further points near the edges by about 2 meV.", "Each mass is that of one parabolic band with as many electrons and the same conductivity or Seebeck coefficient.", "The values without an axis are for grains of all orientations side by side.", "While one sign of carrier conducts, the coefficient depends on how the relaxation time changes with energy, and not on its length. The second set of values has scattering in proportion to the density of states, which in doped crystals missed measurements by more, nearly always falling short, and sometimes had the wrong sign.", "The highest power factor is sought among the dopings of 10¹⁷ to 10²¹ per cm³ that give the coefficient the carriers' own sign, and leave the Fermi level within 0.5 eV of the gap.", "Doping only moves the Fermi level in the static crystal's bands, which is crude at 10²¹ per cm³. Phonon drag and polarons are left out, and whether the crystal can be so doped or so heated isn't calculated.", "The remaining notes are on the crystal's structure and ground state.", "Without spin–orbit coupling, a narrow gap in r²SCAN+rVV10 of a compound of Sb, Te, Hg or Tl can be too wide as well as too narrow."], "caution": "Some of these results are doubtful; see the notes after them.", "values": {"net_doping_per_cm3": [1e+18, 1e+19, 1e+20, 1e+21], "seebeck_coefficient_microvolt_per_K": {"300 K": [-575, -379, -205, -96], "600 K": [-710, -512, -319, -146], "900 K": [-764, -567, -370, -181]}, "seebeck_coefficient_with_scattering_by_density_of_states_microvolt_per_K": {"300 K": [-478, -283, -109, -19], "600 K": [-601, -403, -212, -60], "900 K": [-649, -477, -281, -106]}, "seebeck_coefficient_by_axis_microvolt_per_K": {"a": {"300 K": [-553, -358, -188, -100], "600 K": [-704, -506, -315, -150], "900 K": [-764, -568, -372, -185]}, "b": {"300 K": [-634, -437, -250, -94], "600 K": [-730, -531, -334, -147], "900 K": [-771, -575, -377, -184]}, "c": {"300 K": [-570, -374, -197, -93], "600 K": [-702, -505, -312, -142], "900 K": [-757, -560, -364, -175]}}, "conductivity_over_relaxation_time_1e18_per_ohm_m_s": {"300 K": [0.02, 0.2, 1.9, 15], "600 K": [0.014, 0.14, 1.4, 11], "900 K": [0.01, 0.1, 1.0, 8.9]}, "conductivity_over_relaxation_time_by_axis_1e18_per_ohm_m_s": {"a": {"300 K": [0.024, 0.24, 2.1, 15], "600 K": [0.015, 0.15, 1.5, 12], "900 K": [0.011, 0.11, 1.1, 9.4]}, "b": {"300 K": [0.011, 0.11, 1.2, 13], "600 K": [0.011, 0.11, 1.1, 9.4], "900 K": [0.0082, 0.082, 0.81, 7.2]}, "c": {"300 K": [0.025, 0.25, 2.3, 16], "600 K": [0.017, 0.17, 1.6, 13], "900 K": [0.012, 0.12, 1.2, 10]}}, "undoped_seebeck_coefficient_microvolt_per_K": {"900 K": 600}, "undoped_seebeck_coefficient_with_scattering_by_density_of_states_microvolt_per_K": {"900 K": 799}, "undoped_seebeck_coefficient_by_axis_microvolt_per_K": {"a": {"900 K": 634}, "b": {"900 K": 659}, "c": {"900 K": 486}}, "undoped_conductivity_over_relaxation_time_1e18_per_ohm_m_s": {"900 K": 0.00085}, "undoped_conductivity_over_relaxation_time_by_axis_1e18_per_ohm_m_s": {"a": {"900 K": 0.001}, "b": {"900 K": 0.00078}, "c": {"900 K": 0.00073}}, "undoped_carriers_of_each_sign_per_cm3": {"900 K": 1.3e+16}, "fermi_level_above_the_conduction_band_bottom_eV": {"300 K": [-0.1, -0.04, 0.03, 0.14], "600 K": [-0.29, -0.17, -0.04, 0.1], "900 K": [-0.5, -0.32, -0.14, 0.05]}, "conductivity_mass_in_electron_masses": {"300 K": [1.4, 1.4, 1.5, 1.9], "600 K": [2.0, 2.0, 2.0, 2.5], "900 K": [2.7, 2.7, 2.8, 3.2]}, "seebeck_mass_in_electron_masses": {"300 K": [1.9, 1.9, 2.2, 3.4], "600 K": [2.7, 2.7, 2.7, 2.9], "900 K": [2.7, 2.7, 2.7, 2.7]}, "highest_power_factor_over_relaxation_time_1e10_W_per_m_K2_s": {"300 K": 13, "600 K": 25, "900 K": 29}, "doping_at_that_power_factor_per_cm3": {"300 K": 9e+20, "600 K": 8e+20, "900 K": 1e+21}, "seebeck_coefficient_at_that_power_factor_microvolt_per_K": {"300 K": -102, "600 K": -165, "900 K": -184}, "gap_of_these_bands_eV": 1.46}, "structure": {"cell": {"a": 8.468, "b": 8.817, "c": 6.085}, "sites": [["Au", "2a", 0, 0, 0], ["Au", "4c", 0.25, 0.25, 0.4862], ["Nb", "2a", 0, 0, 0.495], ["Te", "4d", 0.2668, 0, 0.2345], ["Se", "4e", 0, 0.2304, 0.7309]], "relaxed_in": "r²SCAN+rVV10", "starting_structure": "a calculated one from the Open Quantum Materials Database"}, "ground_state": {"method": "r²SCAN+rVV10", "program": "dft", "energy_above_hull_meV_per_atom": 129, "magnetic_order": "none"}, "notes_on_the_results": {"notes": ["The bands are r²SCAN's, corrected by a fit to HSE06's own levels at 50 k-points. Near the edges the fit misses a point that is left out of it by about 7 meV, on average.", "The bands have a gap of 1.46 eV, against a gap of 1.01 eV in r²SCAN with spin–orbit coupling.", "Within 0.3 eV of their bottom, the conduction bands have minima at Γ (one valley), at a point near k = (0, 1, 0.23) (2 valleys, 0.12 eV higher), at a point near k = (0.68, 0.28, 0.5) (4 valleys, in one spin–orbit branch, 0.16 eV higher), at a point near k = (0.7, 0.27, 0.5) (4 valleys, in one spin–orbit branch, 0.18 eV higher) and further off at other points. Here k is in the reciprocal axes of the conventional cell. Valleys with a barrier of under 15 meV between them count as one. Where the coupling parts the spins, a valley that is named for a point may lie beside it.", "At 900 K and light doping, the undoped crystal's own electrons and holes shrink the second set's values, which then hang on the gap.", "The undoped values hang on the gap, and the coefficient above all on the assumption that electrons and holes have the same relaxation time. At 900 K they hold only for a perfect crystal, since a real one's defects can outnumber so few carriers. At 900 K the coefficient can be tens of μV/K off, since the sums count no state over 18 kT from the Fermi level. At 300 and 600 K the gap is too wide for the sums to give them."]}, "run_times": {"this_property": ["r²SCAN single point, 2 runs (8 atoms): 9 s (36 k-points) and 22 s (180 k-points) on 4 vCPUs (AMD EPYC).", "r²SCAN single point with band energies, 3 runs (8 atoms, 36 k-points): from 13 s (bands at 7 k-points) to 27 s (bands at 70 k-points) on 4 vCPUs (AMD EPYC), summing to 57 s.", "r²SCAN+SOC single point with band energies, 4 runs (8 atoms, 36 k-points): from 12 s (bands at 34 k-points) to 30 s (bands at 39 k-points) on 16 vCPUs, summing to 91 s.", "r²SCAN+SOC single point with band energies, 3 runs (8 atoms, 36 k-points): from 28 s (bands at 5 k-points) to 44 s (bands at 4 k-points) on 4 vCPUs (Intel Xeon), summing to 1.8 min.", "Gaussian-process model of a hybrid's correction to the bands, 4 runs: 1 to 2 s each on 4 vCPUs (Intel Xeon), summing to 6 s.", "HSE06+SOC single point with band energies, 4 runs (8 atoms, 3×3×3 k-mesh, light settings): from 1.7 min to 3.8 min (both of those: bands at 12 k-points) on 16 vCPUs, summing to 12 min.", "BoltzTraP2, band interpolation and Boltzmann transport (8 atoms, 18 bands, 160 irreducible k-points): 11 s on 4 vCPUs (Intel Xeon).", "BoltzTraP2, band interpolation and search for valleys (8 atoms, 18 bands, 160 irreducible k-points): 8 s on 4 vCPUs (Intel Xeon).", "Together these used 3.9 vCPU-hours."]}}